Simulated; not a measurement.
{"formula": "LaYAg4", "space_group": "Cmmm", "property": "orbital make-up of the electronic states", "method": {"name": "r²SCAN, with Löwdin's projections of the states", "program": "our DFT code", "known_error": "In our tests on 61 crystals, our DFT code and VASP agreed within 0.05 eV on a centre and 1 point on a share nine times in ten, but another choice of orbitals often changes a share by 10 to 60% of itself, and typically moves a centre by 0.1 eV, or by 0.3 for an early metal's d and 0.7 for a metal's p."}, "notes": ["Our DFT code projects the states on free atoms' orbitals, made orthogonal by Löwdin's method, and our own script averages over energy, so counts and shares are approximate.", "A shell's centre is the mean energy of the middle 80% of its filled states, over all its element's atoms, and its marks are the means around their 10% and 90% points. Its count includes its share of the bonds, so a formally empty shell has one too.", "Energies are from the Fermi level, and states are counted down to −12 eV, or −17 for La 5d and Y 4d. A shell may have gaps between its marks, so its centre is a mean and needn't be a level. Weight in a distant band can pull a mark far out, and the centre too.", "Densities of states are of both spins, and are converged to about 5%, except beside narrow peaks and in dips. Those at the Fermi level are averaged over about 0.1 eV, so beside a steep edge they take in its tail.", "The rest of the states lies in shells that aren't named, such as most elements' outer s, or in no orbital, as between the atoms. Most metals' empty p shells aren't projected on, so their neighbours' counts and shares take in part of that weight.", "The d shells of La and Y are wide enough to take in part of the neighbours' states, so their weight in the filled states and at the Fermi level can be too high.", "The f shell of La is empty in the free atom, so its count is mixed in from other states, and its weight in the filled states and at the Fermi level depends much on the projection."], "values": {"filled_shells": {"La 5d": {"electrons_per_atom": 2.6, "centre_eV": -2.24, "lower_mark_eV": -5.6, "upper_mark_eV": -0.3}, "La 4f": {"electrons_per_atom": 0.1, "centre_eV": -2.52, "lower_mark_eV": -5.6, "upper_mark_eV": -0.2}, "Y 4d": {"electrons_per_atom": 2.1, "centre_eV": -2.1, "lower_mark_eV": -5.5, "upper_mark_eV": -0.3}, "Ag 4d": {"electrons_per_atom": 9.7, "centre_eV": -5.14, "lower_mark_eV": -5.8, "upper_mark_eV": -4.4}}, "states_at_the_fermi_level_per_eV_per_atom": 0.44, "mean_states_per_eV_per_atom_in_ranges_from_the_fermi_level": {"−1.5 to 0 eV": 0.4, "−0.3 to 0 eV": 0.41, "0 to 0.3 eV": 0.46, "0 to 1.5 eV": 0.61}, "shares_at_the_fermi_level_percent": {"La 5d": 32, "Y 4d": 27, "Ag 4d": 4, "La 4f": 3, "the rest": 34}, "states_at_the_fermi_level_per_eV_per_atom_of_its_element": {"La 5d": 0.84, "La 4f": 0.087, "Y 4d": 0.71, "Ag 4d": 0.028}}, "structure": {"cell": {"a": 5.386, "b": 9.45, "c": 5.367}, "sites": [["La", "2a", 0, 0, 0], ["Y", "2c", 0.5, 0, 0.5], ["Ag", "4i", 0, 0.3304, 0], ["Ag", "4j", 0, 0.1791, 0.5]], "relaxed_in": "r²SCAN", "starting_structure": "a calculated one from the Alexandria database"}, "ground_state": {"method": "r²SCAN", "program": "our DFT code", "energy_above_hull_meV_per_atom": 52, "magnetic_order": "none"}, "notes_on_the_results": {"notes": ["Within 1.5 eV of the Fermi level the density of states, per eV and atom and averaged over about 0.1 eV, is highest (1.10) at the upper end of that range. Within 1.5 eV of the Fermi level it is lowest (0.30) at +0.45 eV."]}, "run_times": {"this_property": ["Our DFT code, r²SCAN single point with density of states (6 atoms, 448 k-points, 2,352-point k-mesh for the density of states): 19 s on 16 vCPUs (AMD EPYC)."]}}